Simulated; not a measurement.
{"defect": "a vacancy of O", "passivant": "H and F", "place": "0.9 Å into the amorphous SiO₂ from interface 1, the Si face, (0001), of 4H-SiC under SiO₂", "stack": "SiO₂ on the polar faces of 4H-SiC", "series": ["the passivants of one O vacancy (at O253, a vacancy of O) in a stack of SiO₂ on the polar faces of 4H-SiC, by the passivant"], "model": "The clean cell has 282 atoms and is 11.1 × 11.1 Å in the plane. It repeats 15 Å of 4H-SiC and 11 Å of amorphous SiO₂, with no vacuum. In the plane the 4H-SiC has r²SCAN's lattice constant (a = 3.078 Å). The film is one small, fully bonded network of about 2.2 g/cm³, which stands in for the glass. Interface 1 has 11 Si–O bonds to the film, with one C adatom on three Si. Interface 2 has eight C–Si and three C–O bonds to the film. The cell is one of 48 networks that were annealed by switching bonds under a model of springs, with eight H atoms on chosen sorts of site. The learned potential PET-MAD relaxed the lowest, and r²SCAN chose among eight for a low energy, a clean gap, a small field in the channel and a usual density. The cell was aged until 47 anneals and pushes with PET-MAD proposed nothing that r²SCAN put 0.01 eV lower. r²SCAN then relaxed its atoms and its period. A real interface has many local structures, and this is only one.", "method": "Plane-wave PAW DFT in our DFT code, with waves that fade out about a cutoff of 510 eV and end at 561, the one k-point (¼, ¼, ¼) and 0.01 eV of Gaussian smearing. The meta-GGA r²SCAN and the screened hybrid HSE06 each relaxed all the atoms, at a fixed lattice. The learned potential PET-MAD, which knows no charge, relaxed 48 starts of the bare defect and 54 with the passivant, and proposed their forms. Rough neutral single points, and then the relaxed states' orbitals, suggested which charges could be stable with the Fermi level between about -1.6 and 4.7 eV on HSE06's scale below. No charge past ±4 was tried, nor past ±2 in a cell that differs from the clean one only by an O atom or an added H. r²SCAN relaxed the likeliest forms, and any that were built by rule, with the charge +2, +1, 0, −1 or −2 when bare and +2, +1 or 0 with the passivant. In each charge that the bare defect or the passivated one held, it also relaxed any new form among the lowest two that another learned potential found from those forms and 32 or more distortions. For the bare and the passivated defect that search had two rounds, whose starts and forms are counted together, repeats included. The second had more and other distortions, and handed up to twice as many forms to r²SCAN. HSE06 relaxed the lowest of them, and further starts. Each charge's lowest state was then solved again with a free spin and a search for lower electronic states. A charge counts only if it stays at the defect, and its periodic images are removed by this study's own solution of Komsa and Pasquarello's model for layered dielectrics. The single points are only of the charges that HSE06 holds. So small a cell can't show a shallow level. A layer's band edges are calculated apart, in the same functional on a k-mesh, and lined up by the potential at its inner atoms. They are the bulk material's, and lack a thin layer's confinement, though a monolayer's are those of the lone sheet. A crystal's have r²SCAN's shift from spin–orbit coupling, which nothing else has, and a glass's lie in the tails of its bands. No energy has vibrations or temperature.", "known_errors": "Against 10 measured activation energies of H₂'s reaction with dangling bonds and of the H's loss, with zero-point terms, HSE06 was 0.35 eV off on average (16% of their size). That missed our marks, but beat predicting no change between like cases. The others' mean misses were: HISS 0.36 eV (17%), r²SCAN 0.39 eV (18%). At the Si and Ge of a channel, its barriers counted from H₂ in the gas were on average 0.33 eV too low (21%), and its energies to free an H atom 0.48 eV too high (18%). Some of the measured barriers count from H₂ dissolved in the oxide, which could move that first error by 0.1 eV (6%) either way. Those are all in Si, SiGe, SiC or SiO₂, and no other material's, passivant's or step's energy was checked. r²SCAN's anharmonic X–H stretches were on average 2.6% from 12 measured ones, some of them on free surfaces. That failed our check, as it did no better between like cases than predicting no change. Against 10 measured levels of dangling bonds at Si and SiC under SiO₂, HSE06 was 0.58 eV off on average (28% of the gap). That failed our check, as it did no better between like cases than predicting no change. On Si its +1/0 levels were on average 0.31 eV too low (28%), and its 0/−1 levels 0.13 eV too high (12%). On SiC those of a C adatom over a second-layer C, which may not be the measured centre, were 2.01 eV too high (62%). On the hollow site, which was tried afterwards, its +1/0 level was 0.43 eV too low (13%), and its 0/−1 level 0.92 eV too high (28%). Against 46 measured levels of main-group defects in bulk crystals, placed in the middle of such stacks' channels, HSE06 gave a value for 43, and was 0.13 eV off on average (7% of the gap). That missed our marks, but beat predicting no change between like cases. Against 24 measured levels of transition metals placed likewise, HSE06 was 0.18 eV off on average (13% of the gap). That passed our check. Against 9 measured levels in insulators, which are less surely assigned, HSE06 gave a value for 7, and was 0.54 eV off on average (8% of the insulator's calculated gap), mostly too low. That missed our marks, but beat predicting no change between like cases. Against 36 measured valence offsets at insulators, HSE06 was 0.73 eV off on average (36% of their size), mostly too low. That missed our marks, but beat predicting no change between like cases. HSE06's isotropic hyperfine couplings were a median of 22% from 9 measured ones. That missed our marks, but beat predicting no change between like cases. This stack's HSE06 barrier for holes from 4H-SiC into amorphous SiO₂, at its (0001) face, is 0.64 eV (23%) under the median of 4 laboratories' measurements, which span 1.1 eV. This stack's HSE06 barrier for electrons from the valence edge of 4H-SiC into amorphous SiO₂, at its (0001) face, is 0.72 eV (12%) under one laboratory's measurement. A 4×4 k-mesh moved r²SCAN's formation energies of seven defects by up to 0.03 eV (about 1%) in a stack on Si that is 12 Å wide, and a Si vacancy's by 0.18 eV (about 5%) in one of 11 Å. The search for forms had one round unless the method says two, and it can miss a lower one, above all in a glass. After one round, a harder search put some charge over 0.1 eV lower in r²SCAN in 18 of 70 random defects, by 0.55 eV on average (19% of those formation energies) and up to 1.3. After two, a third round did so in 8 of 50 others, by 0.47 eV on average (23% of those formation energies) and up to 1.0. A state with fewer than two unpaired electrons had our DFT code's light search for lower electronic states, and its standard one lowered none of 180 such states. In 139 defects, VASP's r²SCAN levels on the same structures differed by 0.02 eV on average (0.8% of the first layer's HSE06 gap). In 73 cases drawn at random, a wider search from another seed found a passivated form over 0.1 eV lower in r²SCAN for 21, by up to 3.44 eV (74% of its binding energy). In 69 cases, VASP's r²SCAN binding energy on the same structures differed by 0.03 eV on average (0.5%).", "notes": ["Bare: The defect may have further levels in its own layer's wider gap, since a charge whose orbital lies in the bands of 4H-SiC can't be kept on it here.", "Bare: At a level outside the gap of 4H-SiC, one of the two charges would in time give its carrier to those bands. It stays at the defect here, since this thin cell's gap is wider or its own atoms hold it.", "With the passivant: The defect may have further levels in its own layer's wider gap, since a charge whose orbital lies in the bands of 4H-SiC can't be kept on it here.", "With the passivant: In charge 0 it lies 2.2 Å into the amorphous SiO₂ from interface 1, the Si face, (0001), of 4H-SiC under SiO₂."], "conventions": "Edges, levels and orbitals count from each functional's own valence edge of 4H-SiC, where that layer comes nearest to the bare defect. A built-in field makes that edge vary with depth, which moves any energy that changes the charge. A binding energy is what it takes to remove the passivant, and a reaction energy is negative where passivation gives energy off. An energy at an edge or at mid-gap has the Fermi level there in 4H-SiC, and each defect in its lowest held charge. Atoms keep their numbers in the clean stack, added ones follow those, and z runs across the layers. Each near atom is at its periodic image nearest the defect, so a bond may cross the cell's edge. An IAO charge is an atom's charge in our DFT code's intrinsic atomic orbitals.", "band_edges_eV": {"HSE06": {"4H-SiC": {"valence": 0.0, "conduction": 3.13}, "amorphous SiO₂": {"valence": -2.22, "conduction": 5.25}}, "HISS": {"4H-SiC": {"valence": 0.0, "conduction": 3.67}, "amorphous SiO₂": {"valence": -2.59, "conduction": 5.95}}, "TASK": {"4H-SiC": {"valence": 0.0, "conduction": 2.96}, "amorphous SiO₂": {"valence": -2.06, "conduction": 6.44}}, "r²SCAN": {"4H-SiC": {"valence": 0.0, "conduction": 2.6}, "amorphous SiO₂": {"valence": -1.8, "conduction": 4.56}}, "G₀W₀ from HSE06, in the bulk crystal, on HSE06's scale, with no like correction to the defect's levels": {"known_error": "G₀W₀'s edges aren't shown to be better than the hybrids'. It has no vertex terms or vibrations, its gap of Si is 1.41 eV, or 26% over the 1.12 measured at room temperature, and a start from r²SCAN made seven crystals' gaps 6 to 15% narrower.", "4H-SiC": {"valence": -0.68, "conduction": 3.01}}}, "binding_energy_eV": {"against a free H atom and a free F atom": {"with both in charge +2": {"HSE06": 8.59, "HISS": 8.82, "r²SCAN": 8.91}, "with both in charge +1": {"HSE06": 7.23, "HISS": 7.43, "r²SCAN": 7.35}, "with both in charge 0": {"HSE06": 6.81, "HISS": 7.07, "r²SCAN": 7.07}, "at the valence edge": {"HSE06": 8.59, "HISS": 8.82, "r²SCAN": 8.65}, "at mid-gap": {"HSE06": 6.81, "HISS": 7.07, "r²SCAN": 7.07}, "at the conduction edge": {"HSE06": 6.81, "HISS": 7.07, "r²SCAN": 7.07}}}, "reaction_energy_at_mid-gap_eV": {"exchanging atoms with H₂ molecules and F₂ molecules": {"HSE06": -3.77, "HISS": -4.16, "r²SCAN": -3.88}, "from HF": {"HSE06": -0.86, "HISS": -1.12, "r²SCAN": -1.07}}, "effect on the gap of 4H-SiC": {"bare, it has a deep level in the gap; with the passivant, it has a deep level in the gap": ["HSE06", "HISS"], "bare, it is neutral across the gap; with the passivant, it has a deep level in the gap": ["TASK", "r²SCAN"]}, "lowest_held_charges_as_the_Fermi_level_rises_through_that_gap": {"bare": {"HSE06": ["+2", "0"], "HISS": ["+2", "0"], "TASK": ["0"], "r²SCAN": ["0"]}, "passivated": {"HSE06": ["+2", "0"], "HISS": ["+2", "0"], "TASK": ["+2", "0"], "r²SCAN": ["+2", "0"]}}, "charge_transition_levels_eV": {"bare": {"+2/+1, which are never the lowest together in HSE06": {"HSE06": 0.94, "HISS": 1.29, "TASK": 0.19, "r²SCAN": 0.31}, "+2/0": {"HSE06": 0.35, "HISS": 0.67, "TASK": -0.18, "r²SCAN": -0.13}, "+1/0, which are never the lowest together in HSE06": {"HSE06": -0.25, "HISS": 0.06, "TASK": -0.55, "r²SCAN": -0.57}}, "passivated": {"+2/+1, which are never the lowest together in HSE06": {"HSE06": 2.3, "HISS": 2.68, "TASK": 2.05, "r²SCAN": 1.86}, "+2/0": {"HSE06": 1.24, "HISS": 1.55, "TASK": 0.74, "r²SCAN": 0.79}, "+1/0, which are never the lowest together in HSE06": {"HSE06": 0.18, "HISS": 0.42, "TASK": -0.56, "r²SCAN": -0.29}}}, "agreement_of_the_functionals": {"spread_of_the_binding_energy_at_mid-gap": "0.26 eV, or 4% of HSE06's binding energy", "all_give_the_reaction_with_the_elements_one_sign": true}, "bare_at_mid-gap_in_HSE06": [{"charge": "0", "net_spin_moment_mu_B": 0, "atoms": [{"atom": "Si215", "bonds_angstrom": {"O278": 1.633, "O250": 1.647, "O232": 1.651, "Si169": 2.61}, "bond_angles_degrees": [104.5, 105.6, 106.5, 109.6, 111.3, 119.0], "iao_charge": 1.41, "iao_charge_in_the_clean_stack": 1.83}, {"atom": "Si169", "bonds_angstrom": {"C157": 1.93, "C162": 1.932, "C164": 1.94, "Si215": 2.61}, "bond_angles_degrees": [104.5, 106.1, 107.0, 109.1, 112.7, 117.1], "iao_charge": 0.72, "iao_charge_in_the_clean_stack": 1.29}], "distances_across_the_defect_angstrom": {"Si215–Si169": 2.61}, "new_bonds_angstrom": {"Si169–Si215": 2.61}, "largest_move_of_a_host_atom_angstrom": {"within 5 Å": 0.38, "beyond": 0.2}, "included_correction_for_periodic_images_eV": 0.0}], "passivated_in_HSE06": [{"charge": "+2", "net_spin_moment_mu_B": 0, "atoms": [{"atom": "H283", "bonds_angstrom": {"O238": 0.999}, "iao_charge": 0.41}, {"atom": "F284", "bonds_angstrom": {"Si215": 1.685, "Si169": 1.871}, "bond_angles_degrees": [167.3], "iao_charge": -0.46}, {"atom": "Si215", "bonds_angstrom": {"O278": 1.575, "O250": 1.582, "O232": 1.634, "F284": 1.685}, "bond_angles_degrees": [101.0, 101.5, 102.7, 111.6, 116.8, 119.4], "iao_charge": 1.87, "iao_charge_in_the_clean_stack": 1.83}, {"atom": "Si169", "bonds_angstrom": {"C164": 1.83, "C157": 1.845, "C162": 1.853, "F284": 1.871}, "bond_angles_degrees": [96.9, 102.6, 107.4, 113.9, 115.7, 117.1], "iao_charge": 1.24, "iao_charge_in_the_clean_stack": 1.29}], "distances_across_the_defect_angstrom": {"Si215–Si169": 3.53}, "new_bonds_angstrom": {"Si169–F284": 1.87, "Si215–F284": 1.69, "O238–H283": 1.0}, "largest_move_of_a_host_atom_angstrom": {"within 5 Å": 0.25, "beyond": 0.09}, "localised_orbitals": [{"eV": 2.78, "spin": "both", "filling": 0.0, "share_on_the_near_atoms": 0.39, "largest_shares": {"Si169": 0.18, "Si147": 0.06, "Si142": 0.05, "Si149": 0.05}}], "included_correction_for_periodic_images_eV": 0.57}, {"charge": "+1", "net_spin_moment_mu_B": 1, "atoms": [{"atom": "H283", "bonds_angstrom": {"O238": 0.997}, "iao_charge": 0.42}, {"atom": "F284", "bonds_angstrom": {"Si215": 1.596}, "iao_charge": -0.53}, {"atom": "Si215", "bonds_angstrom": {"O278": 1.586, "O250": 1.595, "F284": 1.596, "O232": 1.644}, "bond_angles_degrees": [101.2, 104.4, 107.0, 110.1, 115.6, 116.6], "iao_charge": 1.88, "iao_charge_in_the_clean_stack": 1.83}, {"atom": "Si169", "bonds_angstrom": {"C164": 1.838, "C157": 1.853, "C162": 1.86}, "bond_angles_degrees": [118.1, 119.9, 121.3], "iao_charge": 0.9, "iao_charge_in_the_clean_stack": 1.29}], "distances_across_the_defect_angstrom": {"Si215–Si169": 3.86}, "new_bonds_angstrom": {"Si215–F284": 1.6, "O238–H283": 1.0}, "largest_move_of_a_host_atom_angstrom": {"within 5 Å": 0.5, "beyond": 0.08}, "hirshfeld_spins": {"Si169": 0.29, "Si147": 0.08, "Si142": 0.07, "Si149": 0.06}, "hyperfine_couplings_MHz": [{"atom": "F284", "isotope": "F-19", "isotropic": 227.8, "principal_values": [216.3, 217.0, 250.1]}, {"atom": "Si169", "isotope": "Si-29", "isotropic": -120.2, "principal_values": [-227.7, -66.5, -66.4]}, {"atom": "Si149", "isotope": "Si-29", "isotropic": -37.0, "principal_values": [-39.1, -36.2, -35.8]}, {"atom": "C162", "isotope": "C-13", "isotropic": 22.4, "principal_values": [19.5, 19.6, 28.1]}], "localised_orbitals": [{"eV": 1.59, "spin": "up", "filling": 1.0, "share_on_the_near_atoms": 0.48, "largest_shares": {"Si169": 0.28, "Si147": 0.06, "Si142": 0.06, "C162": 0.05}}, {"eV": 3.07, "spin": "down", "filling": 0.0, "share_on_the_near_atoms": 0.38, "largest_shares": {"Si169": 0.21, "Si147": 0.06, "Si142": 0.05, "Si149": 0.04}}], "included_correction_for_periodic_images_eV": 0.19}, {"charge": "0", "net_spin_moment_mu_B": 0, "atoms": [{"atom": "H283", "bonds_angstrom": {"Si215": 1.45}, "iao_charge": -0.21}, {"atom": "F284", "bonds_angstrom": {"Si169": 1.592}, "iao_charge": -0.52}, {"atom": "Si215", "bonds_angstrom": {"H283": 1.45, "O278": 1.626, "O250": 1.633, "O232": 1.642}, "bond_angles_degrees": [102.8, 104.8, 107.0, 110.2, 113.9, 116.8], "iao_charge": 1.55, "iao_charge_in_the_clean_stack": 1.83}, {"atom": "Si169", "bonds_angstrom": {"F284": 1.592, "C164": 1.873, "C162": 1.882, "C157": 1.883}, "bond_angles_degrees": [104.6, 105.2, 110.1, 110.5, 112.1, 114.0], "iao_charge": 1.34, "iao_charge_in_the_clean_stack": 1.29}], "distances_across_the_defect_angstrom": {"Si215–Si169": 4.25}, "new_bonds_angstrom": {"Si169–F284": 1.59, "Si215–H283": 1.45}, "largest_move_of_a_host_atom_angstrom": {"within 5 Å": 0.99, "beyond": 0.2}, "included_correction_for_periodic_images_eV": 0.0, "near_atoms_angstrom": {"Si215": [0.08, 0.24, 1.25], "F284": [-0.1, -0.06, -1.39], "O250": [0.11, -1.33, 0.78], "O278": [1.22, 1.21, 0.62], "O232": [-1.4, 0.94, 1.12], "H283": [0.32, 0.16, 2.67], "Si169": [-0.09, -0.11, -2.98], "Si218": [-0.38, -2.56, 1.72], "O234": [2.88, -1.12, -1.33], "Si200": [2.47, 1.77, 1.5], "Si199": [-1.94, 1.76, 2.43], "O238": [-3.31, 0.47, -1.28], "O254": [-1.09, -1.9, 2.99], "C157": [0.34, 1.64, -3.51], "O227": [2.29, 1.12, 2.96], "C162": [-1.82, -0.65, -3.47], "C164": [1.18, -1.36, -3.57], "O272": [-1.74, 0.77, 3.69], "Si197": [-1.93, -0.82, 3.85], "Si192": [2.49, 0.72, 4.49], "O240": [1.07, 0.43, 5.25]}}], "hydrogen's_vibrations_in_r²SCAN": {"charge": "0", "stretches_with_only_that_bond's_atoms_moving_per_cm": [{"bond": "Si215–H283", "length_angstrom": 1.449, "with_H": {"harmonic": 2406, "anharmonic_fundamental": 2345}, "with_D": {"harmonic": 1731, "anharmonic_fundamental": 1699}}]}, "higher_forms_with_the_passivant": {"charge +1": {"r²SCAN": [{"eV_higher": 0.24, "net_spin_moment_mu_B": 1, "new_bonds_angstrom": {"Si215–F284": 1.58, "O232–H283": 1.07}}]}, "charge 0": {"r²SCAN": [{"eV_higher": 0.15, "net_spin_moment_mu_B": 0, "new_bonds_angstrom": {"Si169–H283": 1.47, "Si215–F284": 1.6}}, {"eV_higher": 2.49, "net_spin_moment_mu_B": 0, "new_bonds_angstrom": {"Si215–F284": 1.58, "O238–H283": 1.0}}]}}, "run_times": ["r²SCAN relaxation in our DFT code, 15 runs (281 to 282 atoms): 48 to 251 s each on 16 vCPUs (AMD EPYC, Intel Xeon).", "search of the defect's forms with the learned potential PET-MAD, 4 runs (281 to 283 atoms): 396 to 785 s each on 16 vCPUs (AMD EPYC, Intel Xeon).", "r²SCAN single point with a search for lower states in our DFT code, 4 runs (281 to 282 atoms): 100 to 334 s each on 16 vCPUs (AMD EPYC, Intel Xeon).", "r²SCAN rough single points on the proposed forms in our DFT code, 8 runs (281 to 283 atoms): 36 to 210 s each on 16 vCPUs (AMD EPYC, AMD EPYC 9755, Intel Xeon, Intel Xeon 6975P-C).", "relaxations with a learned potential, and not DFT, 10 runs (281 to 283 atoms): 6 to 24 s each on one shared H100.", "HSE06 relaxation in our DFT code (282 atoms): 221 s on 16 vCPUs (AMD EPYC).", "HSE06 single point with a search for lower states in our DFT code, 4 runs (281 to 282 atoms): 27 to 32 s each on one H200.", "HSE06 relaxation in our DFT code, 3 runs (281 atoms): 19 to 22 s each on one H200.", "HISS single point with a search for lower states in our DFT code, 4 runs (281 to 282 atoms): 42 to 61 s each on one H200.", "TASK single point with a search for lower states in our DFT code, 4 runs (281 to 282 atoms): 84 to 176 s each on 16 vCPUs (AMD EPYC, Intel Xeon).", "r²SCAN relaxation in our DFT code, 15 runs (283 atoms): 10 to 17 s each on one H100.", "r²SCAN single point with a search for lower states in our DFT code, 3 runs (283 atoms): 12 to 14 s each on one H100.", "HSE06 relaxation in our DFT code, 3 runs (283 atoms): 15 to 35 s each on one H100.", "HSE06 single point with a search for lower states in our DFT code, 3 runs (283 atoms): 31 to 36 s each on one H100.", "HISS single point with a search for lower states in our DFT code, 3 runs (283 atoms): 45 to 84 s each on one H100.", "TASK single point with a search for lower states in our DFT code, 3 runs (283 atoms): 11 to 20 s each on one H100.", "r²SCAN displacements of hydrogen in our DFT code (283 atoms): 309 s on 16 vCPUs (AMD EPYC 9755)."]}